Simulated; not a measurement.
{"formula": "CaV2O6", "space_group": "C2/m", "property": "the electronic and static permittivities, Born charges and optical vibrations at Γ", "method": {"name": "the dielectric response, starting from the crystal as relaxed in LDA", "program": "our DFT code", "run_in": "LDA", "as_run": ["Our DFT code calculated the response to a field and the vibrations at Γ by perturbation theory in LDA, for the relaxed crystal."], "by_quantity": ["birefringence: LDA, of the electrons alone, at long wavelengths; in size", "refractive index: LDA, of the electrons alone, at long wavelengths"], "in_general": "Perturbation theory gives the electronic permittivity and, except in most magnets, the Born charges. Where it can't take the ground state's functional, another stands in. Harmonic vibrations give the ions' part. Against measurements, r²SCAN's electronic permittivity was typically 5% off (HSE06's 2%), at worst 31% high or 66% low, and the top frequency 3%. Across 120 crystals, r²SCAN's static permittivity was typically 4% off below 20, and 21% above. Our DFT code gives the electrons' response and force constants. A repeat uses VASP. Our own scripts take slopes where runs give only forces or Berry phases, impose symmetry and sum rules, find the modes, and apply Gonze and Lee's formulas."}, "notes": ["Our DFT code calculated the response to a field and the vibrations at Γ by perturbation theory in LDA, for the relaxed crystal."], "values": {"electronic_permittivity": 4.24, "static_permittivity": 11.8, "refractive_index": 2.058, "birefringence": 0.262, "lowest_optical_vibration_at_Γ_in_cm⁻¹": 105, "highest_vibration_at_Γ_without_the_longitudinal_shift_in_cm⁻¹": 994, "highest_vibration_at_Γ_with_the_longitudinal_shift_in_cm⁻¹": 1042}, "structure": {"cell": {"a": 9.674, "b": 3.586, "c": 7.036, "beta": 104.79}, "sites": [["Ca", "2a", 0, 0, 0], ["V", "4i", 0.228, 0, 0.6682], ["O", "4i", 0.0737, 0, 0.7181], ["O", "4i", 0.2553, 0, 0.3998], ["O", "4i", 0.3541, 0, 0.8801]], "relaxed_in": "LDA", "starting_structure": "a calculated one from the Materials Project"}, "notes_on_the_results": {"notes": ["Electronic permittivity ε∞, with the ions held: 4.90 along b, and from 3.80 to 4.01 in the plane of a and c, with a mean of 4.24. Well below the gap and above the vibrations, the mean gives a refractive index of 2.058, and the birefringence is 0.262.", "Born charges in e, as means over directions: Ca +2.92 (principal values +2.47, +3.05 and +3.24), V +4.32 (principal values +3.36, +3.65 and +5.94), O1 −1.50 (principal values −3.02, −0.80 and −0.68), O2 −2.38 (principal values −4.82, −1.83 and −0.48), O3 −1.91 (principal values −3.43, −1.56 and −0.73).", "Static permittivity, with the ions free and the cell held: 17.4 along b, and from 8.49 to 9.33 in the plane of a and c, with a mean of 11.8. Of the 7.52 that the ions add to the mean, 1.54 comes from the vibration at 355 cm⁻¹ (kinetic energy 72% O and 23% Ca), 1.53 from that at 520 cm⁻¹ (89% O and 11% V) and 1.14 from that at 200 cm⁻¹ (78% Ca and 16% O). The lowest vibration that adds 0.1 or more is at 115 cm⁻¹ (79% O and 18% Ca), and adds 0.66. The polar vibrations' mean frequency, weighted by what each adds and taken over inverse squares, is 242 cm⁻¹.", "Optical vibrations at Γ, without the longitudinal shift, run from 105 to 994 cm⁻¹, and number 24. The lowest one's kinetic energy is 68% O and 32% V, and the highest one's 80% O and 20% V. With the field that a long polar wave brings, the highest frequency in any direction is 1042 cm⁻¹, and that vibration's kinetic energy is 73% O and 27% V."]}, "run_times": {"this_calculation": ["Our DFT code, LDA DFPT Γ-point phonons, permittivity and Born charges with their ground state (9 atoms, 120 k-points, further k-points of its own for the field's response): 38 s on 16 vCPUs (Intel Xeon)."]}}